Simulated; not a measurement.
{"formula": "NbS3", "space_group": "P2_1/c", "property": "point defect", "of": {"defect": "Br on S's site", "site": ["S", "4e", 0.1328, 0.0729, 0.9184]}, "method": {"name": "r²SCAN+rVV10 supercell at one k-point, searched from several starting structures in PBEsol, corrected for its size, and set against HSE06's band edges", "program": "VASP 6.6.1, with our DFT code for the band edges and the permittivity, and pydefect 0.10.1 for the correction"}, "notes": ["Br₂ is taken as no richer than at 1000 K and 1 bar, and all else is at 0 K.", "Only the nearest neighbours are listed, so longer bonds may be left out."], "caution": "The crystal's structure or ground state is in some doubt; see the notes after the results.", "structure": {"cell": {"a": 6.755, "b": 4.995, "c": 18.222, "beta": 90.07}, "sites": [["Nb", "4e", 0.0973, 0.1346, 0.1723], ["Nb", "4e", 0.3508, 0.6351, 0.3231], ["S", "4e", 0.1144, 0.6348, 0.2184], ["S", "4e", 0.1328, 0.0729, 0.9184], ["S", "4e", 0.1324, 0.6701, 0.9219], ["S", "4e", 0.3661, 0.135, 0.272], ["S", "4e", 0.3763, 0.1646, 0.5928], ["S", "4e", 0.3772, 0.5673, 0.5937]], "relaxed_in": "r²SCAN+rVV10", "starting_structure": "a calculated one from the Open Quantum Materials Database"}, "values": {"host_band_gap_eV": 1.1, "stable_charges": [1, 0, -1], "transition_levels": [{"charges": "+1/0", "above_valence_band_eV": 0.41, "below_conduction_band_eV": 0.69}, {"charges": "0/-1", "above_valence_band_eV": 0.68, "below_conduction_band_eV": 0.42}], "formation_energy_with_fermi_level_at_valence_band_top_eV": {"+1": 1.21, "0": 1.62, "-1": 2.29}, "formation_energy_with_fermi_level_in_mid_gap_eV": 1.62, "growth_for_these_energies": {"favours_the_defect": "most", "chemical_potentials_from_elements_at_0_K_eV": {"Br": -1.08, "S": -0.13}, "in_equilibrium_with": ["Br₂ gas at 1000 K and 1 bar", "solid NbS₂ from the Materials Project"]}, "unpaired_electrons": {"+1": 0, "0": 1, "-1": 0}, "capture_of_a_carrier": {"charge_before": -1, "captures": "hole", "zero_phonon_line_eV": 0.68, "relaxation_energy_eV": 0.15, "mean_phonon_energy_meV": 23, "huang_rhys_factor": 6.6, "classical_barrier_to_nonradiative_capture_eV": 0.46, "emission_peak_if_radiative_eV": 0.53, "emission_width_at_300_K_eV": 0.21}}, "ground_state": {"method": "r²SCAN+rVV10", "program": "our DFT code", "energy_above_hull_meV_per_atom": 21, "magnetic_order": "none"}, "notes_on_the_results": {"notes": ["Charges from +1 to −1 were calculated, in a supercell of 128 atoms whose images lie 12.1 Å apart. There, at one mean-value k-point, away from Γ, VASP relaxed eleven defect structures with PBEsol, and then, with r²SCAN+rVV10, the best at each charge that the defect held. A relaxation stops, often at its first step in the second functional, once it is predicted to gain under 4 meV more in the first or 8 meV in the second, and that gain is counted. One that runs out of steps may have up to 50 meV left. The size correction (after Kumagai and Oba) uses a static permittivity of 6.5 to 13.2 by axis. Of three sites it is on the one that is lowest at a charge of +1, by 0.18 and 0.86 eV in PBEsol. Its other charges were started only there, and on another site its levels may differ. Of the six sites that S has, only three were calculated.", "Aligned by the mean electrostatic potential, HSE06's valence-band top lies 0.36 eV below r²SCAN+rVV10's, and its conduction-band bottom 0.28 eV above r²SCAN+rVV10's, whose gap is 0.46 eV with the supercell's settings. Unless it is said below, a deep level stays put while those edges move, so its depth changes by that edge's shift.", "At a charge of +1, it has 2 Nb at 2.73 Å and 3 S at 2.74 to 3.31 Å, where S had 2 S at 2.01 to 3.34 Å and 2 Nb at 2.50 Å, and lies 0.4 Å off the site. At a charge of 0, with one unpaired electron and 64% of the atoms' spin on two Nb, it has 2 Nb at 2.75 Å and 3 S at 2.76 to 3.25 Å, where S had 2 S at 2.01 to 3.34 Å and 2 Nb at 2.50 Å, and lies 0.4 Å off the site. At a charge of −1, it has 2 Nb at 2.74 Å and 3 S at 2.75 to 3.30 Å, where S had 2 S at 2.01 to 3.34 Å and 2 Nb at 2.50 Å, and lies 0.4 Å off the site.", "At a charge of −1 the defect can capture a hole from the valence-band top, which frees 0.68 eV. The atoms then move, by 1.7 amu^½ Å in mass-weighted distance, and give 0.15 eV to phonons, so the emission peaks at 0.53 eV. By the forces that set off that motion, the phonons' mean energy is 23 meV, and so the Huang–Rhys factor is 6.6. That makes the band 0.14 eV wide at half its height in the cold, and 0.21 eV at 300 K. The two states' parabolas cross 0.46 eV up, which is the classical barrier to capture without light. Any error in HSE06's gap passes into these energies. Stiff modes rule the phonons' mean energy, so the Huang–Rhys factor is a lower bound. In our tests in GaN, this method's emission peaks were 0.15 to 0.9 eV too low.", "At a charge of −1 the extra electrons spread widely from each of the search's usual starting structures that settled in PBEsol, whose conduction band lies too low. So three distorted starting structures were relaxed again at a k-point where that band lies 0.27 eV higher. The lowest structure that kept those electrons localised was relaxed in r²SCAN+rVV10 at the usual k-point, and kept them there too.", "The remaining notes are on the crystal's structure and ground state.", "The crystal lies 21 meV per atom above another structure of this formula, one from the Materials Project in space group P2_1/m.", "In r²SCAN+rVV10, a gap as narrow as this crystal's is often half the real one, or less."], "on_the_method": {"known_error": "Twenty donors' levels were 0.15 eV from measured ones on average, but the seven deeper than 0.1 eV were 0.4 off and the worst 1.4; formation energies were 0.5 eV off for Schottky and Frenkel pairs, nearly all in halides, and a like calculation of neutral oxygen vacancies was 0.8 eV off."}}, "run_times": {"this_property": ["Our DFT code, r²SCAN single point (32 atoms, 16 k-points): 17 s on 4 vCPUs (AMD EPYC).", "Our DFT code, r²SCAN single point (32 atoms, 60 k-points): 17 s on 16 vCPUs (AMD EPYC).", "Our DFT code, r²SCAN single point with band energies, 3 runs (32 atoms, 40 k-points): from 16 s (bands at 9 k-points) to 35 s (bands at 97 k-points) on 16 vCPUs (AMD EPYC), summing to 74 s.", "Our DFT code, HSE06 single point with band energies (32 atoms, 24 k-points, bands at 2 k-points): 5.5 min on 32 vCPUs (AMD EPYC).", "Our DFT code, r²SCAN single point with band energies (32 atoms, 36 k-points, bands at 4 k-points): 10 s on 16 vCPUs (AMD EPYC).", "Our DFT code, r²SCAN DFPT Γ-point phonons, permittivity and Born charges with their ground state (32 atoms, 60 k-points, further k-points of its own for the field's response): 9.7 min on 16 vCPUs (AMD EPYC).", "pydefect, finite-size charge corrections, 13 runs: 2 to 5 s each on 4 vCPUs, summing to 38 s.", "Its runs, timed or not, include those on the perfect crystal, and any on an element, but not those behind its hull of competing phases."]}}